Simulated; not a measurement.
{"step": "CHCHCCH* → CHCCHC* + H*", "face": "Ru(10-11)", "about": "Part of a network of reactions for the thermal atomic layer deposition of Ru on itself. The slab was cut from the crystal at rev-vdW-DF2's lattice (a = 2.711, c = 4.276 Å), and is 6.5 Å thick, with its lowest 50% of atoms held. In rev-vdW-DF2 its surface energy is 10% above that of the lowest face that was tried, (0001). In rev-vdW-DF2's tests of this slab with Cl, CO and an adatom, a finer k-mesh than the energies' moved an energy of adsorption by up to 0.02 eV (1.0%), a wider cell (where the site was the same) by 0.008 eV (0.4%), and more held layers by 0.09 eV (4.8%), where the percentages are of those energies' mean size.", "method": "Plane-wave PAW DFT in our DFT code. rev-vdW-DF2 made the structures and vibrations, from starts that learned potentials proposed, and r²SCAN+rVV10, optB88-vdW and RPBE are single points on those structures. optB88-vdW is close kin to rev-vdW-DF2, so their agreement shows little, and RPBE has no dispersion, so it binds large fragments too weakly. A star marks what is adsorbed. Each fragment is alone in its cell on a clean face, where a film that grows is crowded and rough. Energies are electronic, with no zero-point energy unless they say so. The slab is Ru56, with its lowest 28 atoms held, in a cell of 0.93 nm² by 22.5 Å, with a dipole correction. Its k-mesh is 2×2 shifted for structures and 3×3 for energies, which are extrapolated from a Gaussian smearing of 0.2 eV. Each energy had a search for lower electronic states. rev-vdW-DF2's also tested for a magnet, and the other methods have spin only where it found one. Wavenumbers are with the slab held still, so by the reduced mass the stretch of a bond to one of its atoms is too low, by up to about half where that atom is much the lighter. Reactants and products are each at their lowest found, and apart, from runs that aren't among those timed here. Atoms count as bonded within 1.22 times the sum of their covalent radii plus 0.1 Å, and hollows of different stacking aren't told apart.", "search": "The learned potential PET-MAD began 18 scans and 40 guesses with the bonds half made, and refined the lowest, which it also tried at 24 other places. Another learned potential climbed from 32 copies of the lowest tops. DFT tried 3 of the lowest paths, and a lower one may exist. Moves between sites and conformers are taken to be faster than the step. One calculator jumped between all these structures, which is the likely cause of any warning on its trajectory's energy.", "known_errors": ["Against 15 barriers of small molecules on Ru, Rh, Ir and NiAl, derived from measurements (three are those of functionals that match molecular beams, one of them RPBE), the mean absolute error was 0.41 eV (46% of the mean size) in rev-vdW-DF2, 0.50 (55%) in r²SCAN+rVV10, 0.35 (39%) in optB88-vdW and 0.16 (18%) in RPBE. On average rev-vdW-DF2 put the 7 from the gas 0.56 eV (77%) too low, the 5 splittings on the surface 0.29 eV (31%) too low and the 3 recombinations 0.28 eV (22%) too high. In rev-vdW-DF2, 29 differences between them of over 0.2 eV (0.87 on average) were 58% off, and 86% had the right sign. So rev-vdW-DF2 missed our pass mark (0.2 eV and 25%, with differences under 50% off and 85% right in sign). RPBE met it. Trends between faces are barely tested. No measured case had a halogen, a precursor or a large ligand, or was on Mo or a silicide.", "A random 162 steps were searched again on PET-MAD alone, about three times as hard and from another seed. In rev-vdW-DF2 its top was over 0.1 eV lower (about 14% of a typical barrier) in 24, and that much higher in 11. Only 10 of the lower ones were converged saddles that lead to the products, and those were at most 0.5 eV lower.", "As a test of the program alone, VASP made r²SCAN+rVV10 single points on the same structures for 1099 steps of smaller fragments without spin. Its barriers differed from our DFT code's by a mean 0.004 eV (0.6% of their mean size), and by at most 0.03."], "outcome": "The top is a saddle that was converged on DFT's forces, with a negative curvature along its mode. DFT relaxations from its two sides gave the structures before and after it. Those could stop at 0.05 eV/Å, so either may be a shelf and no true minimum.", "top_above_the_reactants_eV": {"rev-vdW-DF2": 0.49, "r²SCAN+rVV10": 0.5, "optB88-vdW": 0.54, "RPBE": 0.52, "range": "0.05 eV, 10% of their mean size (0.05 eV without RPBE)"}, "reaction_energy_eV": {"rev-vdW-DF2": -0.31, "r²SCAN+rVV10": -0.39, "optB88-vdW": -0.21, "RPBE": -0.31, "range": "0.18 eV, 59% of their mean size (0.18 eV without RPBE)", "signs": "agree"}, "rates": {"about": "By transition-state theory, at kT/h over the highest in free energy of the top and the two sides, with no tunnelling, diffusion or count of equivalent paths. Where two fragments meet, a constant is per site, and is to be multiplied by both coverages. The adsorbate's atoms vibrate harmonically on a rigid slab, with imaginary modes and those under 50 cm⁻¹ raised to that, which understates the entropy of what is loosely bound.", "°C": [200, 300, 400], "forward": {"rev-vdW-DF2_zero_point_change_to_the_top_eV": -0.13, "rev-vdW-DF2_prefactor_over_the_top_at_300_°C_per_s": "8.2e+12", "log10_rate_constant_per_s": {"rev-vdW-DF2": [9.0, 9.7, 10.2], "r²SCAN+rVV10": [8.9, 9.6, 10.2], "optB88-vdW": [8.4, 9.3, 9.9], "RPBE": [8.7, 9.5, 10.0], "range": [0.6, 0.4, 0.3], "range_without_RPBE": [0.6, 0.4, 0.3]}}, "backward": {"rev-vdW-DF2_zero_point_change_to_the_top_eV": -0.02, "rev-vdW-DF2_prefactor_over_the_top_at_300_°C_per_s": "8.0e+12", "log10_rate_constant_per_s": {"rev-vdW-DF2": [4.5, 6.0, 7.0], "r²SCAN+rVV10": [3.6, 5.3, 6.4], "optB88-vdW": [5.0, 6.4, 7.4], "RPBE": [4.2, 5.8, 6.9], "range": [1.4, 1.1, 1.0], "range_without_RPBE": [1.4, 1.1, 1.0]}}}, "in_rev-vdW-DF2": {"apart": {"CHCHCCH*": "C to 2 Ru (×2); C to 1 Ru; C to 3 Ru", "CHCCHC*": "C to 4 Ru; C to 1 Ru; C to 2 Ru (×2)", "H*": "H to 3 Ru"}, "along_the_path": {"before": {"eV_against_the_top_on_the_structures_mesh": -0.48, "parting_C6–H7_Å": 1.13, "bonded": "C to 2 Ru (×2); C to 1 Ru; C to 3 Ru"}, "top": {"eV_against_the_top_on_the_structures_mesh": 0.0, "parting_C6–H7_Å": 1.65, "bonded": "C to 2 Ru (×2); C to 1 Ru; C to 3 Ru; H to 1 Ru"}, "after": {"eV_against_the_top_on_the_structures_mesh": -0.62, "parting_C6–H7_Å": 2.84, "bonded": "C to 2 Ru (×2); C to 1 Ru; C to 3 Ru; H to 3 Ru"}}, "at_the_top": {"bonds_to_the_slab_Å": {"C1–Ru(s)": [2.04, 2.13], "C3–Ru(s)": [2.11, 2.17], "C4–Ru(s)": [2.2], "C6–Ru(s)": [1.98, 2.05, 2.14], "H7–Ru(s)": [1.67]}, "own_bonds_Å": {"C1–H2": 1.1, "C1–C3": 1.43, "C3–C4": 1.45, "C4–H5": 1.1, "C4–C6": 1.43}, "bader_charge_e": -1.02, "bader_charges_e": {"C1": -0.34, "H2": 0.06, "C3": -0.26, "C4": -0.06, "H5": 0.07, "C6": -0.42, "H7": -0.06}, "work_function_eV": {"clean": 5.2, "with_it": 4.84}, "d_band_centre_of_the_bonded_atoms_when_clean_eV": -1.38, "largest_move_of_a_slab_atom_Å": 0.19, "wavenumbers_cm-1": "789i 236 273 337 377 408 434 462 517 576 598 642 838 991 1025 1147 1234 1303 1796 2963 3011", "structure_Å": "C1 0.00 0.00 1.46; H2 -0.50 -0.03 2.44; C3 1.42 -0.14 1.32; C4 2.23 -1.17 1.91; H5 1.81 -1.88 2.63; C6 3.51 -1.37 1.30; H7 4.00 -2.86 1.79; Ru(s) -0.65 1.36 0.07; Ru(s) -0.64 -1.49 0.06; Ru(s) 2.04 1.23 -0.17; Ru(s) 2.05 -1.48 -0.26; Ru(s) 4.35 -2.85 0.16; Ru(s) 4.36 -0.08 0.06"}}, "run_times": ["a search for a fragment's poses with the learned potential PET-MAD (63 atoms): 534 s on 16 vCPUs (Intel Xeon).", "a search for a step's saddles with the learned potential PET-MAD (63 atoms): 284 s on 16 vCPUs (AMD EPYC).", "rev-vdW-DF2 search for a saddle and its ends in our DFT code, with the learned potential PET-MAD choosing the steps (63 atoms): 728 s on 16 vCPUs (AMD EPYC).", "rev-vdW-DF2 relaxation of a slab in our DFT code (56 atoms): 27 s on 16 vCPUs (AMD EPYC).", "rev-vdW-DF2 single point on a slab in our DFT code, with a search for lower electronic states, 3 runs (56 to 63 atoms): 19 to 260 s each on 16 vCPUs (AMD EPYC).", "r²SCAN+rVV10 single point on a slab in our DFT code, with a search for lower electronic states, 2 runs (56 to 63 atoms): 134 to 193 s each on 16 vCPUs (AMD EPYC).", "optB88-vdW single point on a slab in our DFT code, with a search for lower electronic states, 2 runs (56 to 63 atoms): 34 to 45 s each on 16 vCPUs (AMD EPYC).", "RPBE single point on a slab in our DFT code, with a search for lower electronic states, 2 runs (56 to 63 atoms): 38 to 65 s each on 16 vCPUs (AMD EPYC, Intel Xeon).", "searches for saddles and their ends with a learned potential, and not DFT (63 atoms): 13 s on one shared H100.", "rev-vdW-DF2 force constants of an adsorbate by finite differences in our DFT code, 2 runs (63 atoms): 174 to 728 s each on 16 vCPUs (AMD EPYC, Intel Xeon)."]}